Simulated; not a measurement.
{"material": "amorphous SiO₂/largely crystalline HfO₂ with an oxide layer of 75% Mo and 25% Pb", "family": "dipole layers between amorphous silica and largely crystalline hafnia", "design": {"dopant": "Mo", "codopant": "Pb", "share": 25}, "added_cations_1e14_per_cm2": {"Mo": 5.44, "Pb": 1.81}, "method": "Learned potentials made this structure. NEP89 quenched the two films, and PET-MAD relaxed them, and then, with every mass set to 25 u, melted the middle of the stack at 5000 K, held it at 3200 K for 4.5 ps, cooled it to 1400 K in 9 ps and then to 100 K, and relaxed it. r²SCAN at 500 eV (PAW, Γ point, dipole correction) then relaxed it for up to 12 steps, towards 0.12 eV/Å. Atoms tagged 0 stayed where the potentials put them, and those tagged 2 moved as one body. The undoped stacks' and crystalline oxides' values were calculated beforehand in the DFT code, with the same PAW files. A threshold shift is the vacuum step of a blank, which is the same stack with a layer of HfO₂, less this stack's.", "check_against_measurements": "This method missed its check: for six elements, differences between mean shifts were 0.32 V off, where 0.25 was allowed and predicting no change gives 0.44. That supports a large change's direction, and not its size. The other quantities are unchecked. No measured shift was compared for Mo. No measured shift was compared for Pb.", "limits": "There is no silicon channel, gate metal or fixed charge, and the layer was put at the interface by hand. The potentials have no explicit long-range electrostatics. PET-MAD's energies favour large dipoles more than r²SCAN's do, so it probably exaggerates differences between layers. The slab's free faces can set its gap. The melt's height is fixed by an assumed volume for each oxide, which the added thickness mostly repeats.", "note": "This is one small glass. Its step scatters from glass to glass by 0.6 to 1.2 V, depending on the layer, so only the mean of many is a prediction. A state's shares are as the DFT code divides it among the atoms, and another division would give other shares.", "zero_of_the_shifts": "The blank only adds HfO₂ to HfO₂, which should shift nothing, yet its vacuum step lies 0.26 ± 0.05 V from that of the stack with no layer, for an unknown cause. So the zero of these shifts is unsure by about that much, and those from the blank were mostly more negative than the measured ones.", "threshold_shift_of_all_cells_V": {"mean": -0.467, "standard_error": 0.072, "cells": 124, "mean_from_the_stack_with_no_layer": -0.209}, "r2SCAN": {"vacuum_step_hafnia_less_silica_eV": -0.695, "slab_gap_eV": 2.574, "highest_filled_state_shares": {"Si": 0.0, "O": 0.95, "Hf": 0.05, "Mo": 0.0, "Pb": 0.0}, "lowest_empty_state_shares": {"Si": 0.01, "O": 0.37, "Hf": 0.03, "Mo": 0.57, "Pb": 0.01}, "threshold_shift_V": 0.074, "largest_force_left_eV_per_angstrom": 0.115, "dopants": {"Mo": {"effective_coordination_number": 4.13, "oxygen_bond_angstrom": 1.813, "share_of_its_oxygens_on_Si": 0.25, "share_of_its_oxygens_on_Hf": 0.5}, "Pb": {"effective_coordination_number": 3.26, "oxygen_bond_angstrom": 2.345, "share_of_its_oxygens_on_Si": 0.29, "share_of_its_oxygens_on_Hf": 0.57}}, "Si_O_Si_bridges": 44, "oxygens_on_one_Si": 8, "O_O_bonds": 0}, "structure_from_the_learned_potentials": {"cell_angstrom": [10.5, 10.5, 31.0], "elements": "Si O O Si Si O O O O Si O O O Si O Si O Si O O O O Si O Si Si Si Si O O Si O O O Si Si Si Si O O O O Si O O O Si O O O O O O O O Si O O O O O O O O O Si O Si O Si O Si O O O Hf O O Hf O Hf Hf Hf O O Hf Hf O Hf O O O Hf O Hf O O O O O Hf Hf O O Hf O Hf O O O O O O Hf Hf O O Hf O O O O O Hf O Hf O O O Hf O Hf O O O Hf Hf O O Hf O O O O O Mo O Mo Mo Pb Mo O O Mo O O O Pb O O Mo O O O O O O O O O O O", "tags": "0111101011101010110111000111001100110100100001010011111111011110001000012122112121212112222112111121222122111121111221221211222222122112121121211111111111111111111111111111", "positions_angstrom": [[6.169, 8.598, 8.705], [8.022, 1.961, 12.466], [9.858, 3.194, 9.939], [9.029, 0.844, 11.804], [7.929, 3.48, 13.102], [3.147, 6.063, 6.946], [10.43, 8.205, 10.17], [7.966, 6.501, 6.202], [5.69, 8.176, 10.221], [7.769, 9.203, 13.577], [8.462, 3.426, 14.62], [3.481, 0.656, 8.366], [6.371, 4.026, 13.177], [1.668, 5.991, 7.636], [6.961, 8.341, 16.916], [1.436, 3.488, 6.337], [1.365, 2.084, 14.143], [1.276, 2.148, 12.541], [7.749, 8.847, 8.896], [1.699, 6.203, 14.085], [4.912, 1.272, 10.382], [3.068, 1.242, 15.924], [9.06, 3.06, 6.682], [9.16, 4.525, 7.327], [2.323, 1.757, 8.553], [10.13, 4.211, 11.174], [5.224, 4.814, 12.296], [0.99, 6.959, 10.435], [2.502, 4.258, 5.324], [5.231, 5.897, 5.546], [8.89, 7.883, 9.615], [9.003, 6.225, 21.617], [0.892, 1.212, 9.075], [1.892, 6.64, 9.116], [6.597, 7.447, 11.386], [3.604, 9.485, 14.26], [6.396, 6.218, 6.69], [1.749, 0.848, 15.104], [6.425, 4.864, 7.627], [9.197, 1.808, 7.716], [8.802, 4.397, 12.096], [5.918, 7.503, 7.545], [6.14, 3.351, 7.05], [2.119, 2.193, 7.001], [5.834, 2.175, 8.12], [2.925, 2.862, 9.572], [3.899, 4.96, 5.973], [6.739, 8.17, 12.846], [10.445, 3.09, 5.742], [4.702, 3.563, 6.301], [3.611, 7.994, 13.637], [2.745, 1.818, 11.936], [0.08, 5.66, 10.71], [2.059, 7.129, 11.658], [5.971, 5.978, 11.505], [3.816, 2.388, 10.858], [4.621, 3.672, 11.352], [8.946, 0.789, 10.174], [7.493, 2.953, 6.168], [3.932, 5.508, 12.994], [8.121, 7.276, 10.892], [0.094, 1.131, 12.113], [0.843, 3.638, 12.097], [9.209, 6.753, 8.534], [0.376, 6.528, 6.715], [5.028, 0.92, 8.784], [8.606, 9.906, 12.381], [9.854, 1.72, 9.198], [5.696, 10.062, 8.284], [9.309, 6.097, 7.085], [1.32, 4.409, 7.697], [2.842, 6.723, 13.029], [7.194, 10.116, 23.859], [8.206, 2.9, 19.681], [1.94, 2.381, 25.624], [5.444, 3.752, 24.149], [5.32, 6.176, 21.538], [9.15, 9.808, 17.753], [3.696, 6.336, 25.252], [1.87, 8.78, 21.994], [1.944, 3.751, 24.151], [2.026, 10.016, 20.28], [8.943, 9.002, 24.151], [9.103, 5.046, 17.993], [5.446, 5.19, 25.675], [7.143, 2.246, 21.421], [0.181, 7.416, 21.557], [7.192, 7.59, 23.667], [0.196, 6.337, 25.252], [0.191, 7.589, 23.667], [8.944, 7.632, 25.625], [5.438, 8.649, 22.019], [6.954, 2.107, 18.229], [5.446, 10.441, 25.674], [1.9, 4.767, 20.519], [5.574, 0.919, 21.761], [5.311, 5.288, 18.386], [8.918, 3.512, 22.006], [1.941, 7.631, 25.627], [4.504, 0.025, 13.474], [1.943, 9.001, 24.153], [7.196, 6.337, 25.251], [3.688, 7.589, 23.668], [0.038, 4.418, 15.829], [0.194, 1.088, 25.249], [0.194, 10.115, 23.861], [0.112, 2.117, 21.557], [7.114, 0.581, 19.705], [0.107, 0.766, 19.596], [3.528, 3.574, 20.109], [0.19, 2.339, 23.665], [1.939, 3.479, 22.084], [0.18, 8.758, 19.966], [9.066, 4.688, 20.143], [7.157, 7.135, 21.558], [8.944, 10.44, 25.675], [3.687, 2.339, 23.666], [5.428, 9.888, 20.379], [0.196, 4.866, 23.862], [1.944, 10.44, 25.675], [0.305, 3.508, 20.121], [5.441, 2.382, 25.62], [0.314, 6.061, 19.852], [3.615, 7.329, 21.583], [1.947, 5.189, 25.676], [3.694, 1.088, 25.25], [8.941, 2.382, 25.621], [3.694, 4.865, 23.861], [5.442, 7.632, 25.623], [8.944, 3.753, 24.149], [3.775, 0.678, 20.076], [7.195, 1.088, 25.248], [3.693, 10.115, 23.861], [2.94, 4.136, 15.688], [1.839, 1.01, 21.617], [5.443, 9.003, 24.15], [3.81, 2.129, 21.533], [7.189, 2.341, 23.664], [5.452, 3.479, 22.051], [8.855, 9.888, 20.24], [8.945, 5.191, 25.675], [9.01, 8.764, 21.978], [7.195, 4.868, 23.859], [7.115, 5.377, 20.262], [5.031, 9.557, 18.288], [3.922, 0.068, 17.378], [1.858, 6.22, 21.925], [5.176, 4.821, 19.979], [7.93, 9.579, 16.363], [10.339, 7.226, 17.941], [8.526, 4.476, 16.291], [8.059, 5.945, 15.648], [7.061, 0.631, 16.797], [1.642, 5.204, 15.653], [3.484, 5.968, 20.001], [2.028, 9.965, 14.301], [8.912, 0.921, 21.578], [5.519, 1.521, 14.672], [1.314, 2.546, 17.781], [5.844, 3.016, 19.707], [0.159, 1.335, 17.768], [0.478, 0.544, 16.105], [7.031, 10.263, 14.559], [2.259, 10.289, 18.126], [9.15, 2.173, 17.45], [3.615, 8.708, 20.17], [7.024, 3.672, 16.892], [4.874, 1.564, 17.637], [7.237, 8.549, 20.116], [1.788, 6.298, 17.024], [8.748, 8.684, 14.82], [4.123, 9.441, 15.864]]}, "structure_after_r2SCAN": {"cell_angstrom": [10.5, 10.5, 31.0], "elements": "Si O O Si Si O O O O Si O O O Si O Si O Si O O O O Si O Si Si Si Si O O Si O O O Si Si Si Si O O O O Si O O O Si O O O O O O O O Si O O O O O O O O O Si O Si O Si O Si O O O Hf O O Hf O Hf Hf Hf O O Hf Hf O Hf O O O Hf O Hf O O O O O Hf Hf O O Hf O Hf O O O O O O Hf Hf O O Hf O O O O O Hf O Hf O O O Hf O Hf O O O Hf Hf O O Hf O O O O O Mo O Mo Mo Pb Mo O O Mo O O O Pb O O Mo O O O O O O O O O O O", "tags": "0111101011101010110111000111001100110100100001010011111111011110001000012122112121212112222112111121222122111121111221221211222222122112121121211111111111111111111111111111", "positions_angstrom": [[6.169, 8.598, 8.705], [7.948, 1.909, 12.342], [9.802, 3.167, 9.955], [8.966, 0.783, 11.731], [7.858, 3.379, 13.069], [3.147, 6.063, 6.946], [10.388, 8.152, 10.224], [7.966, 6.501, 6.202], [5.639, 8.151, 10.183], [7.641, 9.187, 13.501], [8.303, 3.192, 14.608], [3.481, 0.656, 8.366], [6.33, 3.989, 13.145], [1.668, 5.991, 7.636], [6.628, 8.245, 16.751], [1.436, 3.488, 6.337], [1.21, 1.973, 14.115], [1.209, 2.066, 12.515], [7.749, 8.847, 8.896], [1.564, 6.043, 14.114], [4.893, 1.256, 10.385], [2.715, 1.074, 15.984], [9.06, 3.06, 6.682], [9.16, 4.525, 7.327], [2.323, 1.757, 8.553], [10.098, 4.168, 11.198], [5.151, 4.771, 12.318], [0.959, 6.9, 10.439], [2.502, 4.258, 5.324], [5.231, 5.897, 5.546], [8.858, 7.852, 9.633], [8.594, 6.021, 21.564], [0.892, 1.212, 9.075], [1.892, 6.64, 9.116], [6.507, 7.394, 11.347], [3.355, 9.375, 14.31], [6.396, 6.218, 6.69], [1.443, 0.702, 15.087], [6.425, 4.864, 7.627], [9.197, 1.808, 7.716], [8.8, 4.34, 12.165], [5.918, 7.503, 7.545], [6.14, 3.351, 7.05], [2.119, 2.193, 7.001], [5.834, 2.175, 8.12], [2.916, 2.855, 9.577], [3.899, 4.96, 5.973], [6.61, 8.159, 12.777], [10.445, 3.09, 5.742], [4.702, 3.563, 6.301], [3.433, 7.884, 13.705], [2.679, 1.726, 11.913], [0.039, 5.601, 10.677], [2.001, 7.003, 11.687], [5.844, 5.943, 11.487], [3.765, 2.336, 10.873], [4.533, 3.618, 11.404], [8.931, 0.732, 10.103], [7.493, 2.953, 6.168], [3.87, 5.428, 13.067], [8.033, 7.199, 10.855], [0.028, 1.069, 12.048], [0.827, 3.574, 12.082], [9.209, 6.753, 8.534], [0.376, 6.528, 6.715], [5.028, 0.92, 8.784], [8.537, 9.848, 12.321], [9.854, 1.72, 9.198], [5.696, 10.062, 8.284], [9.309, 6.097, 7.085], [1.32, 4.409, 7.697], [2.724, 6.592, 13.089], [6.76, 9.892, 23.802], [7.819, 2.711, 19.623], [1.507, 2.157, 25.568], [5.011, 3.528, 24.093], [4.902, 5.955, 21.495], [8.776, 9.683, 17.718], [3.262, 6.112, 25.196], [1.445, 8.566, 21.933], [1.51, 3.527, 24.095], [1.606, 9.816, 20.222], [8.51, 8.778, 24.095], [8.76, 4.864, 17.948], [5.013, 4.967, 25.619], [6.721, 2.053, 21.365], [-0.236, 7.218, 21.503], [6.759, 7.366, 23.611], [-0.238, 6.114, 25.196], [-0.242, 7.366, 23.611], [8.51, 7.408, 25.569], [5.014, 8.428, 21.958], [6.568, 1.933, 18.195], [5.012, 10.217, 25.618], [1.494, 4.564, 20.479], [5.152, 0.716, 21.698], [4.914, 5.058, 18.349], [8.486, 3.305, 21.948], [1.507, 7.407, 25.571], [4.278, -0.085, 13.556], [1.51, 8.778, 24.097], [6.762, 6.113, 25.195], [3.255, 7.366, 23.612], [-0.223, 4.317, 15.828], [-0.24, 0.864, 25.193], [-0.24, 9.891, 23.805], [-0.313, 1.92, 21.504], [6.706, 0.395, 19.642], [-0.313, 0.599, 19.546], [3.129, 3.38, 20.062], [-0.244, 2.115, 23.609], [1.523, 3.263, 22.023], [-0.234, 8.57, 19.9], [8.653, 4.501, 20.09], [6.746, 6.936, 21.503], [8.51, 10.216, 25.619], [3.254, 2.115, 23.61], [5.018, 9.686, 20.328], [-0.238, 4.642, 23.806], [1.511, 10.216, 25.619], [-0.111, 3.327, 20.087], [5.008, 2.158, 25.564], [-0.082, 5.881, 19.798], [3.199, 7.126, 21.529], [1.513, 4.965, 25.62], [3.261, 0.864, 25.194], [8.508, 2.158, 25.565], [3.261, 4.642, 23.805], [5.008, 7.408, 25.567], [8.511, 3.529, 24.093], [3.357, 0.492, 19.994], [6.761, 0.865, 25.192], [3.26, 9.891, 23.805], [2.664, 3.946, 15.765], [1.417, 0.803, 21.553], [5.01, 8.779, 24.094], [3.388, 1.926, 21.474], [6.756, 2.118, 23.608], [5.021, 3.281, 21.992], [8.436, 9.697, 20.18], [8.512, 4.967, 25.619], [8.583, 8.553, 21.912], [6.761, 4.644, 23.803], [6.7, 5.195, 20.206], [4.653, 9.366, 18.267], [3.541, -0.065, 17.42], [1.439, 6.01, 21.878], [4.766, 4.625, 19.948], [7.628, 9.49, 16.279], [9.995, 7.02, 17.875], [8.219, 4.264, 16.246], [7.755, 5.718, 15.565], [6.67, 0.497, 16.703], [1.404, 5.052, 15.688], [3.084, 5.766, 19.953], [1.769, 9.835, 14.275], [8.495, 0.717, 21.518], [5.277, 1.449, 14.697], [0.944, 2.377, 17.78], [5.451, 2.814, 19.68], [-0.2, 1.156, 17.724], [0.114, 0.43, 16.009], [6.914, 10.29, 14.438], [1.823, 10.122, 18.092], [8.807, 2.009, 17.386], [3.194, 8.516, 20.121], [6.699, 3.487, 16.81], [4.526, 1.417, 17.631], [6.82, 8.357, 20.06], [1.513, 6.135, 17.074], [8.511, 8.594, 14.778], [3.799, 9.308, 15.917]]}, "run_times": ["melt and quench of 2 cells with the learned potential PET-MAD, 64 runs (172 atoms): 2,298 to 9,386 s each on 4 vCPUs (AMD EPYC, Intel Xeon).", "r²SCAN relaxation, 128 runs (172 atoms): 112 to 1,208 s each on 16 vCPUs (AMD EPYC, Intel Xeon).", "HSE06 single point, 4 runs (172 atoms): 526 to 946 s each on 16 vCPUs (AMD EPYC, Intel Xeon)."]}